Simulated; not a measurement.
{"formula": "Pd8Pt2Cu", "space_group": "C2/m", "property": "plasma frequency and Fermi velocity", "method": {"name": "r²SCAN", "program": "The DFT code and BoltzTraP2 26.3.1", "known_error": "In our tests on 28 metals, its plasma frequencies missed the measured ones by 13% in the median and were mostly too high, most of all in the magnets Fe and FeSn, at 1.7 and 2.6 times the measured."}, "notes": ["The sums over the Fermi surface are at 300 K, without spin–orbit coupling. The plasma frequency is Drude's, unscreened. All electrons are taken to have one mean free path λ, which isn't calculated. Correlations that make electrons heavier are left out.", "These are the figures of the magnetic order that is given, and can change much with that order."], "caution": "Some of these results are doubtful; see the notes after them.", "values": {"plasma_frequency_eV": 4.4, "rms_fermi_velocity_1e5_m_per_s": 2.77, "resistivity_times_mean_free_path_1e-16_ohm_m2": 9.2, "lowest_plasma_frequency_eV": 4.13, "highest_plasma_frequency_eV": 4.69, "resistivity_times_mean_free_path_along_best_axis_1e-16_ohm_m2": 8.17, "resistivity_times_mean_free_path_along_worst_axis_1e-16_ohm_m2": 10.2, "spin_polarisation_of_current_percent": 23}, "structure": {"cell": {"a": 14.025, "b": 3.895, "c": 6.133, "beta": 105.08}, "sites": [["Pd", "4i", 0.0894, 0, 0.4465], ["Pd", "4i", 0.18, 0, 0.9088], ["Pd", "4i", 0.3659, 0, 0.8236], ["Pd", "4i", 0.4559, 0, 0.2691], ["Pt", "4i", 0.2745, 0, 0.3664], ["Cu", "2a", 0, 0, 0]], "relaxed_in": "r²SCAN", "starting_structure": "a calculated one from the Alexandria database"}, "ground_state": {"method": "r²SCAN", "program": "dft", "energy_above_hull_meV_per_atom": 16, "magnetic_order": "ferromagnetic", "kind_of_order_is_decided_in_this_method": false}, "notes_on_the_results": {"notes": ["The plasma frequency is 4.69 eV along b, 4.38 at 4° from the normal to the ab plane and 4.13 at 4° from a, with a root mean square of 4.40.", "The resistivity times λ is 8.17 × 10⁻¹⁶ Ω m² along b, 9.44 at 2° from c and 10.2 at 2° from the normal to the bc plane, with a harmonic mean of 9.20.", "The mean plasma frequency is 3.45 eV for the majority spin and 2.73 eV for the minority spin, which add in squares. In these sums the two spins have 0.49 and 0.94 states per eV and atom, with root-mean-square velocities of 3.72 and 2.12 × 10⁵ m/s. With one relaxation time, the current's spin polarisation is 23%, in favour of the majority spin.", "A check of the slopes at some points suggests that the interpolation makes the plasma frequency about 3% too low.", "The remaining notes are on the crystal's structure and ground state.", "The magnetic order is undecided, since the lowest states are too close to rank with confidence. DFT often gives a metal weak moments that the real one lacks, so this one's may not be real.", "The moments vanish in a run with spin–orbit coupling, so the magnetic order that is given may exist only without it."]}, "run_times": {"this_property": ["r²SCAN single point with band energies, 81 runs (11 atoms, 600 k-points, spin-polarised): from 28 s (bands at 368 k-points) to 70 s (bands at 320 k-points) on 16 vCPUs (AMD EPYC), summing to 64 min.", "BoltzTraP2, band interpolation and Boltzmann transport, 4 runs (11 atoms, 23 bands): from 15 s (128 irreducible k-points) to 53 s (2,740 irreducible k-points) on 4 vCPUs (Intel Xeon), summing to 1.8 min.", "BoltzTraP2, band interpolation and Boltzmann transport, 2 runs (11 atoms, 23 bands): 2.9 min (7,352 irreducible k-points) and 13 min (15,940 irreducible k-points) on 32 vCPUs (AMD EPYC).", "Together these used 26 vCPU-hours."]}}